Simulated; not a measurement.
{"series": "Loss of a proton from Sn(II) with 1 × oxalate, at a net charge of q", "what_changes": "the net charge q, by protons", "about": "These values are gathered from the members' own records, and the series may have further members that aren't given here. A pair of members is compared in the methods that have both. The methods disagree on it if two put it in opposite orders, each by more than any stated margin, and it's otherwise too close to tell if one is within that margin. Signs are counted likewise. A percentage is null where the mean size is within the margin. Agreement between methods doesn't show that they're right.", "quantities": [{"quantity": "pKa, with 12 outer waters", "methods_and_checks": ["Single points in def2-TZVPD and SMD water, with any CCSD(T) in a local approximation (DLPNO) and near its basis limit, on B3LYP-D4's structures and vibrations of the lowest forms that a learned potential proposed, at 25 °C. Any CCSD(T) has ωB97M-V's outer waters. All methods share their arrangements, which scatter by about 6 kJ/mol a solute, so small differences between members may be chance. Against 183 pKa values of complexes and oxoacids that were measured, or follow from measured constants, ωB97M-V's values with 12 outer waters were 1.6 powers of ten off on average (26% of their mean size), with a mean error of −0.3. The other methods' average misses were: PBE0-D3(BJ) 2.2, r²SCAN-D4 2.6, CCSD(T) 2.1 (on 81). Between like-charged cases that differ only in the ion or the ligand, the 1548 changes were off by 55% of their measured mean size, and 90% of the 1221 of a power of ten or more had the right sign. Within one oxidation state, the 563 changes were off by 80% of their measured mean size, and 85% of the 362 of a power of ten or more had the right sign. The check of ωB97M-V, whose marks were 2 powers of ten, 50% and 85%, was missed. "], "members": [{"member": "q = +1", "note": "[Sn(C₂HO₄)(H₂O)₃]⁺ ⇌ [Sn(C₂O₄)(H₂O)₂] + H₂O + H⁺.", "ωB97M-V": -1.0, "PBE0-D3(BJ)": -3.2, "r²SCAN-D4": -2.0, "CCSD(T)": -2.6}, {"member": "q = 0", "note": "[Sn(C₂O₄)(H₂O)₂] ⇌ [Sn(C₂O₄)(OH)(H₂O)]⁻ + H⁺.", "ωB97M-V": 2.9, "PBE0-D3(BJ)": 2.6, "r²SCAN-D4": 0.7}], "agreement": {"margin": 0.5, "all methods": {"on_each_member's_sign": {"agree": 2, "disagree": 0}, "on_each_pair's_order": {"agree": 1, "disagree": 0}}, "PBE0-D3(BJ) against ωB97M-V": {"on_each_member's_sign": {"agree": 2, "disagree": 0}, "on_each_pair's_order": {"agree": 1, "disagree": 0}, "mean_difference": -1.25, "mean_absolute_difference_as_percent_of_the_mean_size": 64.1, "mean_absolute_difference_in_changes_between_members_as_percent_of_their_mean_size": 48.7}, "r²SCAN-D4 against ωB97M-V": {"on_each_member's_sign": {"agree": 2, "disagree": 0}, "on_each_pair's_order": {"agree": 1, "disagree": 0}, "mean_difference": -1.6, "mean_absolute_difference_as_percent_of_the_mean_size": 82.1, "mean_absolute_difference_in_changes_between_members_as_percent_of_their_mean_size": 30.8}}}, {"quantity": "pKa, with no outer waters", "methods_and_checks": ["Single points in def2-TZVPD and SMD water, with any CCSD(T) in a local approximation (DLPNO) and near its basis limit, on B3LYP-D4's structures and vibrations of the lowest forms that a learned potential proposed, at 25 °C. Each species' form was chosen by ωB97M-V, allowing for outer waters, and so needn't be its lowest without them, or in another method. Against 184 pKa values of complexes and oxoacids that were measured, or follow from measured constants, ωB97M-V's values with no outer waters were 3.7 powers of ten off on average (61% of their mean size), with a mean error of −1.6. The other methods' average misses were: PBE0-D3(BJ) 3.7, r²SCAN-D4 3.6, LC-ωPBE-D3(BJ) 3.8, CCSD(T) 4.3 (on 98). Between like-charged cases that differ only in the ion or the ligand, the 1583 changes were off by 91% of their measured mean size, and 87% of the 1256 of a power of ten or more had the right sign. Within one oxidation state, the 564 changes were off by 118% of their measured mean size, and 85% of the 363 of a power of ten or more had the right sign. The check of ωB97M-V, whose marks were 2 powers of ten, 50% and 85%, was missed. "], "members": [{"member": "q = +1", "note": "[Sn(C₂HO₄)(H₂O)₃]⁺ ⇌ [Sn(C₂O₄)(H₂O)₂] + H₂O + H⁺.", "ωB97M-V": -7.0, "PBE0-D3(BJ)": -4.6, "r²SCAN-D4": -5.0, "LC-ωPBE-D3(BJ)": -5.6, "CCSD(T)": -6.9}, {"member": "q = 0", "note": "[Sn(C₂O₄)(H₂O)₂] ⇌ [Sn(C₂O₄)(OH)]⁻ + H₂O + H⁺.", "ωB97M-V": 2.0, "PBE0-D3(BJ)": 4.3, "r²SCAN-D4": 3.1, "LC-ωPBE-D3(BJ)": 3.9, "CCSD(T)": 3.1}], "agreement": {"margin": 0.5, "all methods": {"on_each_member's_sign": {"agree": 2, "disagree": 0}, "on_each_pair's_order": {"agree": 1, "disagree": 0}}, "PBE0-D3(BJ) against ωB97M-V": {"on_each_member's_sign": {"agree": 2, "disagree": 0}, "on_each_pair's_order": {"agree": 1, "disagree": 0}, "mean_difference": 2.35, "mean_absolute_difference_as_percent_of_the_mean_size": 52.2, "mean_absolute_difference_in_changes_between_members_as_percent_of_their_mean_size": 1.1}, "r²SCAN-D4 against ωB97M-V": {"on_each_member's_sign": {"agree": 2, "disagree": 0}, "on_each_pair's_order": {"agree": 1, "disagree": 0}, "mean_difference": 1.55, "mean_absolute_difference_as_percent_of_the_mean_size": 34.4, "mean_absolute_difference_in_changes_between_members_as_percent_of_their_mean_size": 10.0}, "LC-ωPBE-D3(BJ) against ωB97M-V": {"on_each_member's_sign": {"agree": 2, "disagree": 0}, "on_each_pair's_order": {"agree": 1, "disagree": 0}, "mean_difference": 1.65, "mean_absolute_difference_as_percent_of_the_mean_size": 36.7, "mean_absolute_difference_in_changes_between_members_as_percent_of_their_mean_size": 5.6}, "CCSD(T) against ωB97M-V": {"on_each_member's_sign": {"agree": 2, "disagree": 0}, "on_each_pair's_order": {"agree": 1, "disagree": 0}, "mean_difference": 0.6, "mean_absolute_difference_as_percent_of_the_mean_size": 13.3, "mean_absolute_difference_in_changes_between_members_as_percent_of_their_mean_size": 11.1}}}]}